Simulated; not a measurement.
{"formula": "TaW4Mo4", "space_group": "I4/mmm", "property": "relaxed structure and formation energy", "method": {"name": "r²SCAN", "program": "dft", "known_error": "On alloys and other crystals with few anions or none in our tests, it missed measured formation enthalpies by 0.05 eV per atom and volumes by 1.5% on average. Its competing phases and elements may have used any of our builds. Put on one zero, their energies agreed within 0.13 meV per atom in nine of ten, but about one magnetic run in fifty ended in another state."}, "notes": ["A learned potential took the relaxation's first steps, and DFT finished it. No distortion of lower symmetry was looked for, except any that an order of spins or orbitals brings, so the crystal may be unstable against one.", "The values with spin–orbit coupling rest on a further run, with no atom moved. All the others leave it out.", "The hull is built from a list of measured and predicted phases of these elements, in the same method. Most of those were relaxed by a learned potential and then loosely by DFT, which in a few left the potential's cell as it was.", "In our tests the cohesive energies of 22 transition metals missed by 0.4 eV per atom on average, and a compound carries its elements' errors in proportion.", "The states at the Fermi level are averaged over about 0.1 eV.", "The formation energy is relative to bcc Ta, bcc W and bcc Mo.", "Our list of phases has no other structure of this formula, so none was compared."], "structure": {"cell": {"a": 9.523, "c": 3.173}, "sites": [["Ta", "2a", 0, 0, 0], ["W", "8i", 0.3337, 0, 0], ["Mo", "8h", 0.331, 0.331, 0]], "relaxed_in": "r²SCAN", "before_relaxation": {"source": "a calculated one from the Alexandria database", "space_group": "I4/mmm", "cell": {"a": 9.566, "c": 3.184}, "sites": [["Ta", "2a", 0, 0, 0], ["W", "8i", 0.3337, 0, 0], ["Mo", "8h", 0.3315, 0.3315, 0]]}}, "values": {"formation_energy_eV_per_atom": -0.069, "energy_above_hull_meV_per_atom": 3, "cohesive_energy_eV_per_atom": 7.0, "band_gap_eV": 0.0, "states_at_fermi_level_per_eV_per_atom": 0.4, "unenhanced_sommerfeld_coefficient_mJ_per_K2_per_mol_of_atoms": 0.94, "density_g_per_cm3": 15.01, "volume_Å3_per_atom": 15.99, "magnetic_order": "none", "formation_energy_with_spin_orbit_eV_per_atom": -0.066, "band_gap_with_spin_orbit_eV": 0.0, "states_at_fermi_level_with_spin_orbit_per_eV_per_atom": 0.4, "dimensions_of_bonding": 3, "is_polar": false, "nearest_neighbours_Å": {"Mo–Mo": 2.7, "W–W": 2.74, "Ta–Mo": 2.77}, "neighbours": {"Ta": "8 Mo at 2.77 Å, 2 Ta at 3.17 Å and 4 W at 3.18 Å", "W": "7 W (4 at 2.74 and 3 at 3.17 Å), 6 Mo (4 at 2.75 and 2 at 3.15 Å) and 1 Ta at 3.18 Å", "Mo": "6 Mo (2 at 2.70, 2 at 3.17 and 2 at 3.22 Å), 6 W (4 at 2.75 and 2 at 3.15 Å) and 2 Ta at 2.77 Å"}, "lowest_mixture_of_other_formulas": [{"formula": "TaW5Mo6", "space_group": "Immm", "share_of_atoms": 0.667, "formation_energy_eV_per_atom": -0.059, "structure_is_from": "Alexandria"}, {"formula": "Ta2W3Mo4", "space_group": "P-3m1", "share_of_atoms": 0.25, "formation_energy_eV_per_atom": -0.131, "structure_is_from": "Alexandria"}, {"formula": "W", "share_of_atoms": 0.083}], "energy_above_that_mixture_meV_per_atom": 3}, "notes_on_the_results": {"notes": ["The relaxed crystal is itself among the listed phases, one from Alexandria.", "No lower state came from starting with parallel spins."]}, "run_times": {"relaxation_and_ground_state": ["The learned potential PET-MAD, first guess at the structure, which DFT may not use (9 atoms): 12 s on 4 vCPUs (AMD EPYC).", "r²SCAN single point, 5 runs (9 atoms): from 6 s (81 k-points, spin-polarised) to 17 s (375 k-points, spin-polarised, light settings) on 4 vCPUs, summing to 51 s.", "r²SCAN relaxation (9 atoms, 375 k-points, 5 steps): 11 s on 16 vCPUs (AMD EPYC).", "r²SCAN relaxation (9 atoms, 648 k-points, 5 steps): 16 s on 4 vCPUs (Intel Xeon 6975P-C).", "r²SCAN single point with band energies (9 atoms, 375 k-points, bands at 159 k-points): 28 s on 4 vCPUs (AMD EPYC 9R45).", "r²SCAN single point with density of states (9 atoms, 135 k-points, 1,080-point k-mesh for the density of states): 40 s on 4 vCPUs (AMD EPYC 7R43).", "r²SCAN+SOC single point with density of states (9 atoms, 135 k-points, 1,080-point k-mesh for the density of states): 31 s on 4 vCPUs (AMD EPYC 9R45).", "Together these used 15 vCPU-minutes."]}}